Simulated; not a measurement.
{"formula": "Sr2PdRhN2", "space_group": "Pmmm", "property": "Bader charges", "method": {"name": "r²SCAN, with Bader's analysis of the density", "program": "our DFT code", "known_error": "In our tests on over 100 crystals, our DFT code's and VASP's mean charges of an element differed by 0.01 e in the median, and by about 0.3 e at most, in perchlorates, where our DFT code's match a calculation with all the electrons."}, "notes": ["A Bader charge is not an oxidation state: in a salt it's usually smaller, and in an alloy it also counts how the atoms share the space.", "Our own script averages the atoms' charges, and gives any maximum of the density on a bond between two like atoms of a non-metal or metalloid to those atoms.", "Electrons between the atoms, as in an electride, count as an atom's unless the density has a maximum there."], "structure": {"cell": {"a": 3.759, "b": 3.873, "c": 7.657}, "sites": [["Sr", "2q", 0, 0, 0.2505], ["Pd", "1f", 0.5, 0.5, 0], ["Rh", "1h", 0.5, 0.5, 0.5], ["N", "1b", 0.5, 0, 0], ["N", "1g", 0, 0.5, 0.5]], "relaxed_in": "r²SCAN", "starting_structure": "a calculated one from the Open Quantum Materials Database"}, "values": {"mean_charges_e": {"Sr": 1.45, "Pd": -0.1, "Rh": -0.18, "N": -1.31}, "mean_basin_volumes_Å3": {"Sr": 17.7, "Pd": 24.1, "Rh": 25.0, "N": 13.5}}, "ground_state": {"method": "r²SCAN", "program": "our DFT code", "energy_above_hull_meV_per_atom": 30, "magnetic_order": "none"}, "run_times": {"this_property": ["Our DFT code, r²SCAN single point with Bader charges (6 atoms, 800 k-points): 21 s on 4 vCPUs (AMD EPYC)."]}}